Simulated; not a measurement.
{"formula": "Cs3Cd2SnCl9", "space_group": "P-3m1", "property": "effective masses", "method": {"name": "r²SCAN+rVV10 without spin–orbit coupling or phonons, as the bare bands' conductivity masses, averaged over each edge's carriers at 300 K", "program": "The DFT code and BoltzTraP2 26.3.1", "known_error": "In our tests against HSE06 with spin–orbit coupling, r²SCAN's mean masses were 8% off for the electrons of 12 semiconductors and 13% off for the holes of nine, which were mostly too light."}, "notes": ["A carrier's mass is the harmonic mean over directions.", "The distance to the next band is the least at one k-point, among the states within 0.1 eV of the edge.", "Spin–orbit coupling on its heavy atoms can change the masses markedly.", "The remaining notes are on the crystal's structure and ground state.", "The gap of a halide in r²SCAN+rVV10 is typically 25 to 35% too narrow, by our tests."], "structure": {"cell": {"a": 7.512, "c": 9.222}, "sites": [["Cs", "1a", 0, 0, 0], ["Cs", "2d", "1/3", "2/3", 0.331], ["Cd", "2d", "1/3", "2/3", 0.8415], ["Sn", "1b", 0, 0, 0.5], ["Cl", "3e", 0.5, 0, 0], ["Cl", "6i", 0.1717, 0.8283, 0.6747]], "relaxed_in": "r²SCAN+rVV10", "starting_structure": "a calculated one from the Alexandria database"}, "values": {"electron_mass_mₑ": 0.31, "electron_masses_by_direction_mₑ": {"in the ab plane": 0.34, "along c": 0.27}, "electron_density_of_states_mass_mₑ": 0.31, "effective_density_of_conduction_states_at_300_K_per_cm3": 4.3e+18, "conduction_bottom_at": "A", "distance_to_the_next_conduction_band_eV": 1.76, "hole_mass_mₑ": 0.78, "hole_masses_by_direction_mₑ": {"in the ab plane": 0.71, "along c": 1.0}, "hole_density_of_states_mass_mₑ": 1.2, "effective_density_of_valence_states_at_300_K_per_cm3": 3.5e+19, "valence_top_at": "H", "distance_to_the_next_valence_band_eV": 1.92}, "ground_state": {"method": "r²SCAN+rVV10", "program": "dft", "energy_above_hull_meV_per_atom": 6, "magnetic_order": "none"}, "run_times": {"this_property": ["r²SCAN+rVV10 single point with band energies, 6 runs (15 atoms, 18 k-points): from 8 s (bands at 55 k-points) to 36 s (bands at 256 k-points) on 16 vCPUs, summing to 2.1 min.", "BoltzTraP2, band interpolation and Boltzmann transport (15 atoms, 2 bands, 426 irreducible k-points): 5 s on 4 vCPUs (AMD EPYC).", "Together these used 34 vCPU-minutes."]}}